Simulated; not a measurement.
{"material": "Pd(001) on BaO-ended BaTiO₃(001) (cubic perovskite structure)", "family": "metal films on oxides and halides", "design": {"metal": "Pd(001)", "substrate": "BaTiO3(001):BaO"}, "interface": "Pd(001) on BaO-ended BaTiO₃(001) (cubic perovskite structure)", "metal_structure": "fcc", "model": "A clean film on a clean face, at 0 K. It is strained to a common cell with at least six of its atoms to a layer, and never to a smaller one or a multiple of that, even where the two lattices match, so it usually meets the face at many different sites. The work of adhesion is the work to part them, or twice the metal's surface energy if that is less. The contact angle follows from it by the Young–Dupré equation.", "method": "r²SCAN+rVV10 with PAW at 450 eV, in the DFT code. The learned potential PET-MAD searched for the face's reconstruction and the film's placing, and DFT relaxed the lowest that it found, with the ceramic's lower half held and the film's outer layers rigid. There is no dipole correction. Each material's crystal and surface energy, and an insulator's band edges, were calculated once beforehand, and aren't among this design's timed runs.", "check_against_measurements": {"summary": "The work of adhesion was compared with published wetting, mostly read at second hand (Harding 1970, Ogino 1973, Li 1992, Gladkikh 2015, and others). Nearly all is of liquid drops, whose works were divided by 0.78, the median ratio of the liquids' measured tensions to the calculated surface energies. On 46 pairs, changes were 0.73 J/m² off, against 0.84 for predicting none, but changes of substrate alone were no better than predicting none, and Fe, Co and Ni on silica came out about 1 J/m² too low. So the least change is supported only for a change of metal. A single contact angle, fitted to all pairs, does better, at 0.60. Pairs that reacted in the laboratory were left out, though some are allowed here, such as Ti on MgO. The angle was not scored, and the height and the barrier are unchecked. Three pairs that were found later, on Y₂O₃ and BaTiO₃, were missed by 0.4 to 0.6 J/m², and leave those figures nearly as they are. Only 16 of the listed crystals were compared, so the rest are unchecked, as are films of Sb, Bi and compounds.", "properties": {"work of adhesion": {"bar": "missed, with an error in a change of 0.73 J/m² where at most 0.45 was allowed, and 73% of signs right where 80% were needed", "least_change_taken_as_resolved": "0.8 J/m²"}}, "failed": {"a work of adhesion's change between two substrates": "an error in a change of 0.68 J/m², against a bar of 0.45 and 0.60 for predicting no change"}}, "warnings": ["There is no Hubbard U, and no spin unless the metal is a magnet, so electrons that pass to the oxide's cations are poorly described."], "caution": "Some of these results are doubtful; see the notes after them.", "work_of_adhesion_J_per_m2": 0.92, "work_to_part_J_per_m2": 0.92, "work_to_part_before_sides_relax_J_per_m2": 1.16, "work_to_part_by_PET_MAD_J_per_m2": 0.63, "contact_angle_degrees": 124, "metal_surface_energy_J_per_m2": 2.1, "ceramic_surface_energy_mean_of_both_faces_J_per_m2": 1.28, "first_layer_above_highest_ceramic_atom_angstrom": 2.31, "first_layer_to_nearest_ceramic_atom": {"Pd–Ba": {"least_angstrom": 3.0, "mean_angstrom": 3.29}, "Pd–O": {"least_angstrom": 2.01, "mean_angstrom": 3.25}, "Pd–Ti": {"least_angstrom": 4.68, "mean_angstrom": 5.03}}, "in_the_top_angstrom_of_a_cell_of_the_bare_face": "1 O and 1 Ba", "area_angstrom2": 79.3, "film_principal_strains": [0.0233, 0.0233], "angle_as_laid_between_film_shortest_in_plane_bond_and_face_shortest_repeat_degrees": 8.1, "k_mesh": [3, 3, 1], "electron_barrier_with_HSE06_edges_eV": 1.79, "ceramic_HSE06_gap_on_its_mesh_eV": 3.25, "barrier_range_over_the_middle_atoms_eV": 1.09, "barrier_definition": "The bulk's HSE06 conduction edge, lined up on the electrostatic potential at the slab's middle atoms, less the slab's r²SCAN+rVV10 Fermi level. The range is the span of those atoms' line-ups. That span is between single sites of a thin, relaxed slab, and isn't the mean's error. In 173 test designs the innermost atoms alone moved the mean by at most about 0.25 eV.", "bulk_HSE06_and_r2SCAN_edges_seconds_on_16_CPUs": 14, "structure_relaxed_by_PET_MAD": {"cell_angstrom": [[3.982, 7.965, 0.0], [-7.965, 3.982, 0.0], [0.0, 0.0, 29.696]], "elements": ["Ba", "Ba", "Ba", "Ba", "Ba", "O", "O", "O", "O", "O", "Ti", "Ti", "Ti", "Ti", "Ti", "O", "O", "O", "O", "O", "O", "O", "O", "O", "O", "Ba", "Ba", "Ba", "Ba", "Ba", "O", "O", "O", "O", "O", "Ti", "Ti", "Ti", "Ti", "Ti", "O", "O", "O", "O", "O", "O", "O", "O", "O", "O", "Ba", "Ba", "Ba", "Ba", "Ba", "O", "O", "O", "O", "O", "Ti", "Ti", "Ti", "Ti", "Ti", "O", "O", "O", "O", "O", "O", "O", "O", "O", "O", "Pd", "Pd", "Pd", "Pd", "Pd", "Pd", "Pd", "Pd", "Pd", "Pd", "Pd", "Pd", "Pd", "Pd", "Pd", "Pd", "Pd", "Pd", "Pd", "Pd", "Pd", "Pd", "Pd", "Pd", "Pd", "Pd", "Pd", "Pd", "Pd", "Pd", "Pd", "Pd", "Pd", "Pd", "Pd", "Pd", "Pd", "Pd", "Pd", "Pd"], "positions_angstrom": [[-4.011, 3.968, 15.538], [-4.02, 7.944, 15.526], [-4.01, 11.931, 15.527], [-0.037, 3.973, 15.517], [-0.032, 7.955, 15.522], [-1.986, 1.995, 15.446], [-1.986, 5.984, 15.444], [-1.982, 9.96, 15.442], [-5.967, 5.979, 15.443], [1.989, 5.977, 15.507], [-2.047, 1.966, 13.616], [-2.053, 5.949, 13.609], [-2.047, 9.926, 13.615], [-6.03, 5.939, 13.613], [1.936, 5.948, 13.631], [-3.959, 1.995, 13.526], [-3.96, 5.981, 13.526], [-3.966, 9.963, 13.545], [0.022, 1.997, 13.527], [0.032, 5.98, 13.542], [-1.982, 3.994, 13.53], [-1.984, 7.977, 13.524], [-5.966, 3.996, 13.529], [2.001, 4.006, 13.546], [2.002, 7.97, 13.544], [-3.992, 3.975, 11.51], [-3.994, 7.962, 11.512], [-0.011, -0.007, 11.512], [-0.008, 3.978, 11.513], [-0.008, 7.959, 11.513], [-1.987, 1.99, 11.434], [-1.984, 5.975, 11.439], [-1.992, 9.959, 11.434], [-5.97, 5.98, 11.436], [1.994, 5.976, 11.447], [-1.991, 1.991, 9.522], [-1.991, 5.974, 9.522], [-1.991, 9.956, 9.522], [-5.974, 5.974, 9.522], [1.991, 5.974, 9.522], [-3.982, 1.991, 9.522], [-3.982, 5.974, 9.522], [-3.982, 9.956, 9.522], [-0.0, 1.991, 9.522], [-0.0, 5.974, 9.522], [-1.991, 3.982, 9.522], [-1.991, 7.965, 9.522], [-5.974, 3.982, 9.522], [1.991, 3.982, 9.522], [1.991, 7.965, 9.522], [-3.973, 3.991, 7.445], [-3.973, 7.974, 7.445], [-7.955, 3.991, 7.445], [0.009, 3.991, 7.445], [0.009, 7.974, 7.445], [-2.004, 1.978, 7.501], [-2.004, 5.961, 7.501], [-2.004, 9.943, 7.501], [-5.986, 5.961, 7.501], [1.979, 5.961, 7.501], [-1.915, 2.065, 5.63], [-1.915, 6.048, 5.63], [-1.915, 10.03, 5.63], [-5.898, 6.048, 5.63], [2.067, 6.048, 5.63], [-0.102, 9.892, 5.5], [-4.084, 5.91, 5.5], [-4.084, 9.892, 5.5], [-0.102, 1.928, 5.5], [-0.102, 5.91, 5.5], [-2.054, 3.88, 5.5], [-2.054, 7.863, 5.5], [-6.037, 3.88, 5.5], [1.928, 3.88, 5.5], [1.928, 7.863, 5.5], [-2.499, 15.08, 18.454], [-2.876, 12.296, 18.551], [-3.287, 9.509, 18.471], [0.279, 14.654, 18.541], [-5.326, 15.488, 18.529], [-5.69, 12.711, 18.455], [-6.066, 9.927, 18.21], [-0.12, 11.896, 18.644], [-8.474, 13.121, 18.541], [-4.903, 18.271, 18.434], [-0.931, 16.32, 20.329], [-1.326, 13.526, 20.411], [-1.746, 10.688, 20.414], [-2.108, 7.908, 20.374], [-3.664, 16.692, 20.318], [-4.103, 13.896, 20.374], [-4.544, 11.09, 20.332], [-6.453, 17.086, 20.405], [-6.876, 14.251, 20.409], [-7.276, 11.453, 20.32], [-2.512, 15.082, 22.25], [-2.91, 12.294, 22.25], [-3.308, 9.506, 22.25], [0.276, 14.683, 22.25], [-5.3, 15.48, 22.25], [-5.698, 12.692, 22.25], [-6.096, 9.904, 22.25], [-0.122, 11.896, 22.25], [-8.486, 13.09, 22.25], [-4.901, 18.268, 22.25], [-0.919, 16.276, 24.196], [-1.317, 13.489, 24.196], [-1.716, 10.701, 24.196], [-2.114, 7.913, 24.196], [-3.707, 16.675, 24.196], [-4.105, 13.887, 24.196], [-4.503, 11.099, 24.196], [-6.494, 17.073, 24.196], [-6.893, 14.285, 24.196], [-7.291, 11.498, 24.196]]}, "structure_relaxed_by_DFT": {"cell_angstrom": [[3.982, 7.965, 0.0], [-7.965, 3.982, 0.0], [0.0, 0.0, 29.696]], "elements": ["Ba", "Ba", "Ba", "Ba", "Ba", "O", "O", "O", "O", "O", "Ti", "Ti", "Ti", "Ti", "Ti", "O", "O", "O", "O", "O", "O", "O", "O", "O", "O", "Ba", "Ba", "Ba", "Ba", "Ba", "O", "O", "O", "O", "O", "Ti", "Ti", "Ti", "Ti", "Ti", "O", "O", "O", "O", "O", "O", "O", "O", "O", "O", "Ba", "Ba", "Ba", "Ba", "Ba", "O", "O", "O", "O", "O", "Ti", "Ti", "Ti", "Ti", "Ti", "O", "O", "O", "O", "O", "O", "O", "O", "O", "O", "Pd", "Pd", "Pd", "Pd", "Pd", "Pd", "Pd", "Pd", "Pd", "Pd", "Pd", "Pd", "Pd", "Pd", "Pd", "Pd", "Pd", "Pd", "Pd", "Pd", "Pd", "Pd", "Pd", "Pd", "Pd", "Pd", "Pd", "Pd", "Pd", "Pd", "Pd", "Pd", "Pd", "Pd", "Pd", "Pd", "Pd", "Pd", "Pd", "Pd"], "positions_angstrom": [[-3.992, 3.988, 15.503], [-4.015, 7.978, 15.502], [-4.011, 11.924, 15.501], [0.002, 4.008, 15.491], [0.019, 7.95, 15.491], [-1.984, 1.983, 15.427], [-1.975, 5.978, 15.434], [-1.988, 9.949, 15.422], [-5.977, 5.98, 15.426], [1.974, 5.963, 16.036], [-2.007, 2.021, 13.594], [-2.034, 5.992, 13.594], [-1.992, 9.95, 13.597], [-6.012, 5.955, 13.596], [1.978, 5.975, 13.355], [-3.981, 1.987, 13.514], [-3.959, 5.972, 13.522], [-4.022, 9.952, 13.585], [0.01, 1.99, 13.507], [0.064, 5.97, 13.578], [-1.986, 3.968, 13.518], [-1.987, 7.961, 13.508], [-5.971, 3.99, 13.517], [2.0, 4.031, 13.579], [2.0, 7.906, 13.583], [-3.987, 3.983, 11.495], [-3.958, 7.931, 11.493], [0.03, 0.028, 11.493], [-0.038, 3.954, 11.492], [-0.032, 8.0, 11.492], [-1.99, 1.968, 11.458], [-1.968, 5.972, 11.461], [-2.013, 9.956, 11.456], [-5.97, 5.995, 11.457], [1.992, 5.972, 11.52], [-1.991, 1.991, 9.522], [-1.991, 5.974, 9.522], [-1.991, 9.956, 9.522], [-5.974, 5.974, 9.522], [1.991, 5.974, 9.522], [-3.982, 1.991, 9.522], [-3.982, 5.974, 9.522], [-3.982, 9.956, 9.522], [0.0, 1.991, 9.522], [0.0, 5.974, 9.522], [-1.991, 3.982, 9.522], [-1.991, 7.965, 9.522], [-5.974, 3.982, 9.522], [1.991, 3.982, 9.522], [1.991, 7.965, 9.522], [-3.973, 3.991, 7.445], [-3.973, 7.974, 7.445], [-7.955, 3.991, 7.445], [0.009, 3.991, 7.445], [0.009, 7.974, 7.445], [-2.004, 1.978, 7.501], [-2.004, 5.961, 7.501], [-2.004, 9.943, 7.501], [-5.986, 5.961, 7.501], [1.979, 5.961, 7.501], [-1.915, 2.065, 5.63], [-1.915, 6.048, 5.63], [-1.915, 10.03, 5.63], [-5.898, 6.048, 5.63], [2.067, 6.048, 5.63], [-0.102, 9.892, 5.5], [-4.084, 5.91, 5.5], [-4.084, 9.892, 5.5], [-0.102, 1.928, 5.5], [-0.102, 5.91, 5.5], [-2.054, 3.88, 5.5], [-2.054, 7.863, 5.5], [-6.037, 3.88, 5.5], [1.928, 3.88, 5.5], [1.928, 7.863, 5.5], [-2.526, 15.038, 18.328], [-2.916, 12.286, 18.432], [-3.326, 9.504, 18.362], [0.25, 14.631, 18.418], [-5.369, 15.44, 18.391], [-5.746, 12.694, 18.333], [-6.102, 9.899, 18.038], [-0.163, 11.874, 18.501], [-8.542, 13.103, 18.402], [-4.966, 18.229, 18.287], [-0.975, 16.3, 20.184], [-1.358, 13.5, 20.273], [-1.779, 10.67, 20.276], [-2.144, 7.884, 20.236], [-3.7, 16.674, 20.159], [-4.143, 13.877, 20.238], [-4.591, 11.071, 20.19], [-6.491, 17.055, 20.261], [-6.922, 14.23, 20.265], [-7.322, 11.426, 20.164], [-2.55, 15.06, 22.084], [-2.948, 12.273, 22.084], [-3.346, 9.485, 22.084], [0.238, 14.662, 22.084], [-5.337, 15.459, 22.084], [-5.736, 12.671, 22.084], [-6.134, 9.883, 22.084], [-0.16, 11.875, 22.084], [-8.523, 13.069, 22.084], [-4.939, 18.246, 22.084], [-0.957, 16.255, 24.03], [-1.355, 13.468, 24.03], [-1.753, 10.68, 24.03], [-2.151, 7.892, 24.03], [-3.744, 16.654, 24.03], [-4.142, 13.866, 24.03], [-4.541, 11.078, 24.03], [-6.532, 17.052, 24.03], [-6.93, 14.264, 24.03], [-7.328, 11.476, 24.03]]}, "notes_on_the_results": {"warnings": ["This interface has reacted: the film has pulled 1 O out of place, breaking each one's shortest bond to the ceramic. So these works are not those of an intact interface.", "The ceramic's highest atom, from which the height is taken, is one O that stands 0.60 Å higher than the top of the bare face. It needn't have risen alone."]}, "run_times": ["search of a film's placings with PET-MAD (115 atoms): 114 s on 16 vCPUs (AMD EPYC).", "r²SCAN+rVV10 relaxation of a slab, 5 runs (40 to 115 atoms): 35 to 1,467 s each on 16 vCPUs (AMD EPYC).", "r²SCAN+rVV10 levels of a slab (115 atoms): 179 s on 16 vCPUs (Intel Xeon)."]}